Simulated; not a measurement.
{"step": "Mo(HF)(NH)F* → Mo(NH)F* + HF*", "face": "β-Mo₂N(001)", "about": "Part of a network of reactions for the thermal atomic layer deposition of Mo2N on itself. The slab was cut from the crystal at rev-vdW-DF2's lattice (a = 4.244, c = 7.987 Å), and is 10.3 Å thick, with its lowest 67% of atoms held and Mo and N outermost. In rev-vdW-DF2 it had the lowest surface energy of 12 endings with the film's own formula, of 8 low-index faces that aren't polar, each in its smallest cell. In rev-vdW-DF2's tests of this slab with Cl, CO and an adatom, a finer k-mesh than the energies' moved an energy of adsorption by up to 0.03 eV (1.3%), a wider cell (where the site was the same) by 0.01 eV (0.4%), and more held layers by 0.01 eV (0.6%), where the percentages are of those energies' mean size. In rev-vdW-DF2 3.5% of the bulk crystal's phonon modes are imaginary, down to 125i cm⁻¹, so it may distort, though this slab didn't. By that functional's static energies this ending would take up more N wherever the film is stable, so a lone fragment here binds to a face that would probably be partly covered. Vibrations are taken on a rigid slab, so by the reduced mass the stretch of a bond to one of its N, other than H's, can be a quarter or more too low. The film is taken to be this form of the crystal, though it may grow in another, or be amorphous.", "method": "Plane-wave PAW DFT in our DFT code. rev-vdW-DF2 made the structures and vibrations, from starts that learned potentials proposed, and r²SCAN+rVV10, optB88-vdW and RPBE are single points on those structures. optB88-vdW is close kin to rev-vdW-DF2, so their agreement shows little, and RPBE has no dispersion, so it binds large fragments too weakly. A star marks what is adsorbed. Each fragment is alone in its cell on a clean face, where a film that grows is crowded and rough. Energies are electronic, with no zero-point energy unless they say so. The slab is Mo72N36, with its lowest 72 atoms held, in a cell of 1.08 nm² by 27.5 Å, with a dipole correction. Its k-mesh is 2×2 shifted for structures and 3×3 shifted for energies, which are extrapolated from a Gaussian smearing of 0.2 eV. Each energy had a search for lower electronic states. rev-vdW-DF2's also tested for a magnet, and the other methods have spin only where it found one. Wavenumbers are with the slab held still, so by the reduced mass the stretch of a bond to one of its atoms is too low, by up to about half where that atom is much the lighter. Reactants and products are each at their lowest found, and apart, from runs that aren't among those timed here. Atoms count as bonded within 1.22 times the sum of their covalent radii plus 0.1 Å, and hollows of different stacking aren't told apart.", "search": "The learned potential PET-MAD began 18 scans and 40 guesses with the bonds half made, and refined the lowest, which it also tried at 24 other places. Another learned potential climbed from 32 copies of the lowest tops. DFT tried 4 of the lowest paths, and a lower one may exist. Moves between sites and conformers are taken to be faster than the step. One calculator jumped between all these structures, which is the likely cause of any warning on its trajectory's energy.", "known_errors": ["Against 15 barriers of small molecules on Ru, Rh, Ir and NiAl, derived from measurements (three are those of functionals that match molecular beams, one of them RPBE), the mean absolute error was 0.41 eV (46% of the mean size) in rev-vdW-DF2, 0.50 (55%) in r²SCAN+rVV10, 0.35 (39%) in optB88-vdW and 0.16 (18%) in RPBE. On average rev-vdW-DF2 put the 7 from the gas 0.56 eV (77%) too low, the 5 splittings on the surface 0.29 eV (31%) too low and the 3 recombinations 0.28 eV (22%) too high. In rev-vdW-DF2, 29 differences between them of over 0.2 eV (0.87 on average) were 58% off, and 86% had the right sign. So rev-vdW-DF2 missed our pass mark (0.2 eV and 25%, with differences under 50% off and 85% right in sign). RPBE met it. Trends between faces are barely tested. No measured case had a halogen, a precursor or a large ligand, or was on Mo or a silicide.", "In all 26 whole reactions that were checked against tabulated enthalpies (of metal halides, carbonyls and RuO₄), all four methods put the way from the gaseous precursor to the film too far uphill, by a mean 1.6 to 1.9 eV a molecule (47% to 57% of the mean size). Their spread doesn't show this error, and how it's shared among the steps is unknown.", "A random 162 steps were searched again on PET-MAD alone, about three times as hard and from another seed. In rev-vdW-DF2 its top was over 0.1 eV lower (about 14% of a typical barrier) in 24, and that much higher in 11. Only 10 of the lower ones were converged saddles that lead to the products, and those were at most 0.5 eV lower.", "As a test of the program alone, VASP made r²SCAN+rVV10 single points on the same structures for 1099 steps of smaller fragments without spin. Its barriers differed from our DFT code's by a mean 0.004 eV (0.6% of their mean size), and by at most 0.03."], "outcome": "The top is a saddle that was converged on DFT's forces, with a negative curvature along its mode. DFT relaxations from its two sides gave the structures before and after it. Those could stop at 0.05 eV/Å, so either may be a shelf and no true minimum.", "top_above_the_reactants_eV": {"r²SCAN+rVV10": 0.39, "optB88-vdW": 0.22, "RPBE": 0.13}, "reaction_energy_eV": {"rev-vdW-DF2": -0.07, "r²SCAN+rVV10": -0.02, "optB88-vdW": -0.06, "RPBE": 0.03, "range": "0.10 eV, of values near zero (0.05 eV without RPBE)", "signs": "too near zero to tell"}, "rates": {"about": "By transition-state theory, at kT/h over the highest in free energy of the top and the two sides, with no tunnelling, diffusion or count of equivalent paths. Where two fragments meet, a constant is per site, and is to be multiplied by both coverages. The adsorbate's atoms vibrate harmonically on a rigid slab, with imaginary modes and those under 50 cm⁻¹ raised to that, which understates the entropy of what is loosely bound.", "°C": [200, 300, 400], "forward": {"rev-vdW-DF2_zero_point_change_to_the_top_eV": -0.06, "rev-vdW-DF2_prefactor_over_the_top_at_300_°C_per_s": "1.3e+13", "log10_rate_constant_per_s": {"rev-vdW-DF2": [10.8, 11.3, 11.6], "r²SCAN+rVV10": [9.6, 10.3, 10.7], "optB88-vdW": [11.3, 11.7, 12.0], "RPBE": [12.3, 12.5, 12.6], "range": [2.7, 2.2, 1.9], "range_without_RPBE": [1.7, 1.4, 1.3]}}, "backward": {"rev-vdW-DF2_zero_point_change_to_the_top_eV": 0.0, "rev-vdW-DF2_prefactor_over_the_top_at_300_°C_per_s": "1.5e+13", "log10_rate_constant_per_s": {"rev-vdW-DF2": [9.5, 10.2, 10.7], "r²SCAN+rVV10": [8.8, 9.6, 10.1], "optB88-vdW": [10.1, 10.7, 11.1], "RPBE": [12.1, 12.3, 12.5], "range": [3.3, 2.7, 2.4], "range_without_RPBE": [1.3, 1.1, 1.0]}}}, "in_rev-vdW-DF2": {"apart": {"Mo(HF)(NH)F*": "Mo to 4 Mo; F to 1 Mo; N to 1 Mo", "Mo(NH)F*": "Mo to 4 Mo; F to 1 Mo; N to 1 Mo", "HF*": "F to 1 Mo"}, "along_the_path": {"before": {"eV_against_the_top_on_the_structures_mesh": -0.08, "parting_Mo1–F2_Å": 2.51, "bonded": "Mo to 4 Mo; F to 1 Mo; N to 1 Mo"}, "top": {"eV_against_the_top_on_the_structures_mesh": 0.0, "parting_Mo1–F2_Å": 3.37, "bonded": "Mo to 4 Mo; F to 1 Mo; N to 1 Mo"}, "after": {"eV_against_the_top_on_the_structures_mesh": -0.22, "parting_Mo1–F2_Å": 4.03, "bonded": "Mo to 4 Mo; F to 1 Mo (×2); N to 1 Mo"}}, "at_the_top": {"bonds_to_the_slab_Å": {"Mo1–Mo(s)": [2.53, 2.73, 2.81, 2.9], "F4–Mo(s)": [2.16], "N5–Mo(s)": [2.06]}, "own_bonds_Å": {"F2–H3": 0.96, "Mo1–F4": 2.02, "Mo1–N5": 1.87, "N5–H6": 1.02}, "bader_charge_e": -0.76, "bader_charges_e": {"Mo1": 0.87, "F2": -0.74, "H3": 0.61, "F4": -0.7, "N5": -1.19, "H6": 0.38}, "work_function_eV": {"clean": 4.15, "with_it": 4.42}, "d_band_centre_of_the_bonded_atoms_when_clean_eV": -0.3, "largest_move_of_a_slab_atom_Å": 0.18, "wavenumbers_cm-1": "37i 25 78 109 123 171 190 206 230 276 393 428 499 510 673 745 3332 3411", "structure_Å": "Mo1 0.00 0.00 1.61; F2 -2.57 -1.64 3.05; H3 -2.23 -1.69 2.16; F4 -1.26 1.54 1.93; N5 1.41 -1.19 1.88; H6 1.98 -1.53 2.66; Mo(s) 1.57 1.57 -0.25; Mo(s) -1.23 -1.24 -0.23; Mo(s) -1.29 1.69 -0.23; Mo(s) 1.65 -1.26 -0.16"}}, "run_times": ["a search for a fragment's poses with the learned potential PET-MAD (114 atoms): 760 s on 16 vCPUs (AMD EPYC).", "a search for a step's saddles with the learned potential PET-MAD (114 atoms): 2,298 s on 16 vCPUs (AMD EPYC).", "rev-vdW-DF2 search for a saddle and its ends in our DFT code, with the learned potential PET-MAD choosing the steps, 2 runs (114 atoms): 1,910 to 2,291 s each on 16 vCPUs (AMD EPYC, Intel Xeon).", "rev-vdW-DF2 relaxation of a slab in our DFT code (108 atoms): 56 s on 16 vCPUs (AMD EPYC).", "rev-vdW-DF2 single point on a slab in our DFT code, with a search for lower electronic states, 3 runs (108 to 114 atoms): 31 to 1,487 s each on 16 vCPUs (AMD EPYC, Intel Xeon).", "r²SCAN+rVV10 single point on a slab in our DFT code, with a search for lower electronic states, 2 runs (108 to 114 atoms): 227 to 663 s each on 16 vCPUs (AMD EPYC, Intel Xeon).", "optB88-vdW single point on a slab in our DFT code, with a search for lower electronic states, 2 runs (108 to 114 atoms): 80 to 95 s each on 16 vCPUs (AMD EPYC, Intel Xeon).", "RPBE single point on a slab in our DFT code, with a search for lower electronic states, 2 runs (108 to 114 atoms): 109 to 122 s each on 16 vCPUs (Intel Xeon).", "searches for saddles and their ends with a learned potential, and not DFT (114 atoms): 28 s on one shared H100.", "rev-vdW-DF2 force constants of an adsorbate by finite differences in our DFT code (114 atoms): 1,820 s on 16 vCPUs (Intel Xeon)."]}